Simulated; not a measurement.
{"formula": "C12H18O7", "space_group": "P-1", "property": "spin–orbit splittings at the band edges", "method": {"name": "r²SCAN with spin–orbit coupling", "program": "dft", "known_error": "In our tests on 11 semiconductors with no atom heavier than tellurium, r²SCAN's split-off energies were typically 5% under the measured ones (in Carrier and Wei, arXiv:cond-mat/0403409), while its gaps are usually too narrow, and its spin splittings have had only one test against measurement (Sakano et al., arXiv:1205.3005)."}, "notes": ["The bands, and so the gap, were made self-consistent with spin–orbit coupling, with no atom moved.", "The crystal has an inversion, which with time reversal keeps every level twofold, so no band's spins are split.", "Coordinates of k are in the reciprocal axes of the conventional cell.", "The remaining notes are on the crystal's structure and ground state.", "In a crystal of molecules, the gap in r²SCAN+rVV10 was typically 35 to 45% narrower than by G₀W₀ in our tests."], "values": {"r²SCAN_gap_without_the_coupling_eV": 4.17, "r²SCAN_gap_with_the_coupling_eV": 4.17, "valence_top_at": "zone-boundary point k = (0, 0.5, 0.5)", "conduction_bottom_at": "zone-boundary point k = (0, 0.5, 0.5)", "valence_spin_splitting_meV": 0, "valence_spin_splitting_coefficient_α_eV_Å": 0, "conduction_spin_splitting_meV": 0, "conduction_spin_splitting_coefficient_α_eV_Å": 0}, "structure": {"cell": {"a": 7.75, "b": 9.447, "c": 9.807, "alpha": 71.11, "beta": 73, "gamma": 88.83}, "sites": [["C", "2i", 0.0059, 0.1577, 0.2008], ["C", "2i", 0.0967, 0.7262, 0.8884], ["C", "2i", 0.1128, 0.3833, 0.6085], ["C", "2i", 0.1244, 0.9521, 0.6555], ["C", "2i", 0.113, 0.0697, 0.1037], ["C", "2i", 0.1377, 0.2366, 0.2473], ["C", "2i", 0.369, 0.3708, 0.6953], ["C", "2i", 0.3768, 0.1226, 0.88], ["C", "2i", 0.3754, 0.785, 0.3622], ["C", "2i", 0.4044, 0.2126, 0.3188], ["C", "2i", 0.4055, 0.6668, 0.1598], ["C", "2i", 0.4932, 0.2612, 0.7635], ["H", "2i", -0.0043, 0.3528, 0.0098], ["H", "2i", 0.0063, 0.3015, 0.6239], ["H", "2i", 0.0517, 0.037, 0.5941], ["H", "2i", 0.0608, 0.4602, 0.6702], ["H", "2i", 0.1712, 0.6634, 0.8172], ["H", "2i", 0.1913, 0.7836, 0.9201], ["H", "2i", 0.1743, 0.4449, 0.4886], ["H", "2i", 0.1972, 0.891, 0.5821], ["H", "2i", 0.2208, 1.0092, 0.6859], ["H", "2i", 0.2853, 0.8626, 0.315], ["H", "2i", 0.2971, 0.6864, 0.4515], ["H", "2i", 0.3438, 0.2332, 0.4251], ["H", "2i", 0.3169, 0.7458, 0.1123], ["H", "2i", 0.3244, 0.566, 0.2424], ["H", "2i", 0.4672, 0.3178, 0.2314], ["H", "2i", 0.4493, 0.8414, 0.4117], ["H", "2i", 0.5029, 0.1296, 0.3294], ["H", "2i", 0.5003, 0.3656, 0.93], ["O", "2i", 0.0883, 0.9388, 0.1253], ["O", "2i", 0.1232, 0.3594, 0.2605], ["O", "2i", 0.2452, 0.2963, 0.6682], ["O", "2i", 0.2437, 0.1675, 0.9829], ["O", "2i", 0.2686, 0.149, 0.2768], ["O", "2i", 0.3814, 0.505, 0.6676], ["O", "2i", 0.3978, -0.0046, 0.8857]], "relaxed_in": "r²SCAN+rVV10", "starting_structure": "a measured one from the Crystallography Open Database"}, "ground_state": {"method": "r²SCAN+rVV10", "program": "dft", "energy_above_hull_meV_per_atom": 182, "magnetic_order": "none"}, "notes_on_the_results": {"notes": ["Without the coupling, neither edge is a threefold level that lies clear of the other bands, so no split-off energy is given.", "The remaining notes are on the crystal's structure and ground state.", "Its volume ends 8% smaller than in the measured structure from which it began. The calculation leaves out thermal and zero-point expansion."]}, "run_times": {"this_property": ["r²SCAN single point, 2 runs (74 atoms): 14 s (18 k-points) and 19 s (72 k-points) on 16 vCPUs (AMD EPYC).", "r²SCAN single point with band energies, 3 runs (74 atoms, 18 k-points): from 15 s (bands at 30 k-points) to 41 s (bands at 78 k-points) on 16 vCPUs (AMD EPYC), summing to 74 s.", "r²SCAN+SOC single point with band energies (74 atoms, 18 k-points, with a search for the band edges over many further k-points): 29 s on 16 vCPUs (AMD EPYC).", "Together these used 36 vCPU-minutes."]}}